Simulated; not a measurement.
{"formula": "MnPd3Al4", "space_group": "P4/mmm", "property": "magnetocrystalline anisotropy and orbital moments", "method": {"name": "r²SCAN with spin–orbit coupling, in the projected form, by second variation, summed by tetrahedra", "program": "dft", "known_error": "On 20 ferromagnetic metals in our tests, given their measured structures and orders, it had the measured easy direction for 16 and the anisotropy constant within a factor of two for 10, but another order can reverse its sign. r²SCAN has no unique form for spins that can tilt. On 60 random magnets with small cells, in the DFT code but with smearing, older PAW data and coarser k-meshes, the spin–orbit part in its multicollinear form, which we trust less, differed from the projected form's by a median of 21%, and had the other sign for 6. In the projected form, second variation came within 10% of self-consistent runs for 56 of the 58 of those that had both."}, "notes": ["The anisotropy is for 0 K, and includes the dipolar energy. We haven't tested the orbital moments against measurements.", "An element's sites are numbered as they come in the structure.", "The remaining notes are on the crystal's structure and ground state.", "r²SCAN can give a metal moments that are too large, or that the real one lacks, and can choose the wrong order."], "structure": {"cell": {"a": 2.99, "c": 12.682}, "sites": [["Mn", "1a", 0, 0, 0], ["Pd", "1b", 0, 0, 0.5], ["Pd", "2g", 0, 0, 0.2519], ["Al", "2h", 0.5, 0.5, 0.127], ["Al", "2h", 0.5, 0.5, 0.3764]], "relaxed_in": "r²SCAN", "starting_structure": "a calculated one from the Alexandria database"}, "values": {"anisotropy_constant_MJ_per_m3": 0.13, "anisotropy_energy_meV_per_magnetic_atom": 0.092, "easy_axis": "c", "direction_is_clear_of_the_k_point_error": true, "orbital_moments_μB": {"spins along c": {"Mn": 0.021}, "spins along a": {"Mn": 0.009}}}, "ground_state": {"method": "r²SCAN", "program": "dft", "energy_above_hull_meV_per_atom": 41, "magnetic_order": "antiferromagnetic"}, "notes_on_the_results": {"notes": ["In the calculated order, spins are parallel out to 12.33 Å, and opposed in 1/3 of the Mn–Mn pairs at 12.69 Å and in all at 13.03 Å. The real crystal's pattern can be another.", "Spin–orbit coupling is added to the collinear state by second variation. In r²SCAN the spin moments within atomic spheres are Mn ±3.30, Al1 ±0.07 μB.", "The easy axis is c. Spins at right angles to it, along a, cost 0.092 meV per magnetic atom more, so K = 0.130 MJ/m³, to within about 0.033 from the k-points and how they are summed.", "In meV per magnetic atom, the energy along a less that along c is made of +0.184 from spin–orbit coupling in second variation with smearing, +0.046 from removing the smearing and −0.138 from the dipolar fields between the atoms (without a sample's shape). Half the change in each element's spin–orbit energy is Mn +0.180, Pd +0.012, Al −0.001. That splits what two elements cause together equally between them, and would add up to the first part if second order were exact.", "Orbital moments are means over a site's atoms, projected on orthogonalised (Löwdin) atomic orbitals, in second variation, and positive where parallel to the atom's spin.", "The dipolar part is summed over the spin density of the run without spin–orbit coupling. It leaves out each atom's field on itself, taking an atom to be all the points that lie nearest to it. With touching spheres as the atoms, it would be −0.136 meV per magnetic atom, in place of −0.138.", "In its projected form, r²SCAN sees the spin density only along the direction that is being tested, so a tilt of the spins away from that direction has no exchange field.", "The finest k-mesh has 1,296 points. The directions' energies are summed on it by tetrahedra, which have no smearing but converge more slowly with the k-mesh. The density, the spin and orbital moments and the elements' shares have a Gaussian smearing of 0.1 eV. The PAW data and the cutoff, of 528 eV, are the defaults of the DFT code."]}, "run_times": {"this_property": ["r²SCAN single point (16 atoms, 162 k-points, spin-polarised): 36 s on 4 vCPUs (Intel Xeon).", "NumPy and SciPy, dipolar sum over the spin density: 14 s on 4 vCPUs (Intel Xeon).", "r²SCAN single point with force-theorem magnetic anisotropy, continued from the converged state, 2 runs (16 atoms, 162 k-points, spin-polarised): 98 s and 5.0 min (1,296-point k-mesh for the non-self-consistent bands) on 4 vCPUs (Intel Xeon).", "Together these used 30 vCPU-minutes."]}}